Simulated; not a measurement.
{"formula": "MgHg4S5", "space_group": "P3m1", "property": "surface energy and band edges", "of": {"face": "(1 0 -1 0)", "terminations": ["Mg2Hg3S5, with Hg5S5 at 1.19 Å beneath it as cut", "Hg5S5, with Mg2Hg3S5 at 1.19 Å beneath it as cut"]}, "method": {"name": "r²SCAN+rVV10 on a slab, with HSE06 for the band edges that are marked so", "program": "dft", "known_error": "In our tests on ten faces, ionisation energies were on average 0.4 eV off in HSE06 and 0.8 in r²SCAN, and up to 1.1 and 1.7 too low (MgO), and seven faces' affinities 0.3 and 0.4 eV off on average, and up to 0.9 and 1.2; the surface energy is untested."}, "notes": ["The cut breaks 5.7 Hg–S (2.54 to 2.55 Å) and 1.4 Mg–S (2.48 Å) bonds per nm², for the two new faces together.", "The slab's two sides differ, so its energy and stress are their means, and any pair of numbers is in the order of the terminations.", "The slab is bare and stoichiometric. A learned potential (PET-OMat) chose its cut and starting positions, from which r²SCAN+rVV10 relaxed it, with its middle held. A reconstruction may have been missed.", "The remaining notes are on the crystal's structure and ground state.", "The ground state's two gaps alone don't show whether spin–orbit coupling has inverted the bands."], "caution": "Some of these results are doubtful; see the notes after them.", "structure": {"cell": {"a": 4.138, "c": 33.705}, "sites": [["Mg", "1a", 0, 0, 0], ["Mg", "1a", 0, 0, 0.1949], ["Hg", "1a", 0, 0, 0.3927], ["Hg", "1a", 0, 0, 0.596], ["Hg", "1a", 0, 0, 0.7995], ["Hg", "1b", "1/3", "2/3", 0.0954], ["Hg", "1b", "1/3", "2/3", 0.2905], ["Hg", "1b", "1/3", "2/3", 0.4943], ["Hg", "1b", "1/3", "2/3", 0.6977], ["Hg", "1b", "1/3", "2/3", 0.901], ["S", "1a", 0, 0, 0.1221], ["S", "1a", 0, 0, 0.3169], ["S", "1a", 0, 0, 0.5203], ["S", "1a", 0, 0, 0.7237], ["S", "1a", 0, 0, 0.9272], ["S", "1b", "1/3", "2/3", 0.0196], ["S", "1b", "1/3", "2/3", 0.2145], ["S", "1b", "1/3", "2/3", 0.4185], ["S", "1b", "1/3", "2/3", 0.622], ["S", "1b", "1/3", "2/3", 0.8254]], "relaxed_in": "r²SCAN+rVV10", "starting_structure": "a calculated one from the Alexandria database", "slab": {"atoms": 100, "thickness_A": 17.9, "surface_cell": {"a": 4.14, "b": 33.71, "gamma": 90.0}}}, "values": {"mean_surface_energy_J_per_m2": 0.39, "ionisation_energy_eV": [5.73, 5.87], "electron_affinity_eV": [5.56, 5.69], "ionisation_energy_hse06_eV": [6.07, 6.19], "electron_affinity_hse06_eV": [5.33, 5.45], "mean_tensile_surface_stress_averaged_over_directions_N_per_m": 0.1, "outer_atoms_move_out_from_slab_middle_A": [{"Mg": -0.63, "Hg": -0.56, "S": 0.23}, {"Hg": {"least": -0.66, "greatest": -0.55}, "S": {"least": -0.1, "greatest": 0.29}}]}, "ground_state": {"method": "r²SCAN+rVV10", "program": "dft", "energy_above_hull_meV_per_atom": 52, "magnetic_order": "none"}, "notes_on_the_results": {"notes": ["The values leave out spin–orbit coupling, which takes the crystal's gap from 0.18 to 0.13 eV, and can move both band edges. If it inverts the bands, the real face may have states that cross the gap.", "The remaining notes are on the crystal's structure and ground state.", "In r²SCAN+rVV10, a gap as narrow as this crystal's is often half the real one, or less."]}, "run_times": {"this_property": ["The learned potential PET-OMat, first guess at the structure, which DFT may not use (20 atoms): 8 s on 4 vCPUs (AMD EPYC).", "The learned potential PET-OMat, screening and relaxations of candidate slabs, 3 runs (at most 128 atoms): from 82 s (1 face) to 12 min (15 faces) on 16 vCPUs (AMD EPYC), summing to 18 min.", "r²SCAN+rVV10 relaxation in a fixed cell, 8 runs (cell with vacuum): from 86 s (60 atoms, 6 k-points, 5 steps) to 8.2 min (100 atoms, 18 k-points, 8 steps) on 16 vCPUs (AMD EPYC), summing to 28 min.", "r²SCAN+rVV10 single point, 16 runs: from 29 s (60 atoms, 4 k-points, cell with vacuum) to 6.5 min (100 atoms, 28 k-points, cell with vacuum) on 16 vCPUs (AMD EPYC), summing to 40 min.", "r²SCAN+rVV10 single point, 3 runs (20 atoms): from 68 s (68 k-points) to 76 s (70 k-points) on 4 vCPUs (AMD EPYC), summing to 3.5 min.", "r²SCAN+rVV10 single point with band energies, 2 runs (cell with vacuum): 4.7 min (100 atoms, 7 k-points, bands at 15 k-points) and 9.2 min (160 atoms, 4 k-points, bands at 11 k-points) on 16 vCPUs (AMD EPYC).", "r²SCAN+rVV10 single point with band energies (20 atoms, 49 k-points, bands at 1 k-point): 19 s on 4 vCPUs (AMD EPYC).", "HSE06 single point, 4 runs: from 68 s (20 atoms, 49 k-points) to 9.1 min (100 atoms, 3 k-points, cell with vacuum) on 16 vCPUs (AMD EPYC), summing to 24 min.", "HSE06 single point with band energies (20 atoms, 49 k-points, bands at 4 k-points): 2.4 min on 16 vCPUs (AMD EPYC).", "Together these used 34 vCPU-hours.", "These runs were for 4 cuts of its faces together."]}}